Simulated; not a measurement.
{"formula": "GdPd2Si2", "space_group": "I4/mmm", "property": "electric field gradients and quadrupole couplings", "method": {"name": "r²SCAN", "program": "our DFT code", "known_error": "In our tests on 74 crystals, none a known magnet or with a U, 83 quadrupole couplings lay typically 10% from the measured ones, but small ones can be far off, and in four salts with nearly degenerate d orbitals Fe's Mössbauer splittings were mostly 1.6 to 3 times too large."}, "notes": ["The gradients are for atoms at rest. Vzz is the tensor's principal value of largest size. A coupling is the size of eQVzz/h, for the isotope's tabulated quadrupole moment Q (Stone, IAEA, INDC(NDS)-0833, 2021).", "Spin–orbit coupling is left out, which can move the gradients at and beside Gd. In our tests it moved some heavy elements' by next to nothing, and Bi's in Bi₂Se₃ by over half.", "The gradient at Pd is what is left of large parts that cancel. In our repeats of gradients over 0.3 × 10²¹ V/m² that passed our other checks, our DFT code's and VASP's sizes differed by over a quarter at 3 of 36 sites of Pd and 12 of 55 of Pt.", "The gradient at Gd is less sure than the known error says: in our tests on three metals, Gd's was 0.4 to 1.6 times the measured one.", "The gradients are those of the magnetic state, whose order, uneven filling of the orbitals or slight distortion can give a site a gradient or an asymmetry that the structure's symmetry forbids. Where it makes a site's atoms differ, the largest is given. An NQR line leaves out the hyperfine field of that order, which would split it.", "The remaining notes are on the crystal's structure and ground state.", "r²SCAN can choose the wrong magnetic order in a metal."], "caution": "Some of these results are doubtful; see the notes after them.", "values": {"sites": {"Gd": {"Vzz_1e21_V_per_m2": 0.12, "asymmetry": 0.84, "Vzz_axis": "at 52° to its shortest bond (to Si)", "isotope": "155Gd", "quadrupole_coupling_size_MHz": 3.63, "highest_NQR_line_MHz": 2.01}, "Pd": {"Vzz_1e21_V_per_m2": 1.14, "asymmetry": 0.04, "isotope": "105Pd", "quadrupole_coupling_size_MHz": 18.1, "highest_NQR_line_MHz": 5.44}, "Si": {"Vzz_1e21_V_per_m2": 0.89, "asymmetry": 0.04}}}, "structure": {"cell": {"a": 4.16, "c": 9.922}, "sites": [["Gd", "2a", 0, 0, 0], ["Pd", "4d", 0, 0.5, 0.25], ["Si", "4e", 0, 0, 0.3822]], "relaxed_in": "r²SCAN", "starting_structure": "a calculated one from the Materials Project"}, "ground_state": {"method": "r²SCAN", "program": "our DFT code", "energy_above_hull_meV_per_atom": 0, "magnetic_order": "antiferromagnetic"}, "notes_on_the_results": {"notes": ["At Gd, a coarser mesh of k-points changes the gradient by 10%.", "At Pd and Si, a coarser mesh of k-points may change the gradient by up to a quarter, or by 0.04 × 10²¹ V/m² where it is small.", "Where the asymmetry is near 1, Vzz's sign and axis say little.", "The remaining notes are on the crystal's structure and ground state.", "Learned potentials relaxed some other structures of this formula and put them higher, and DFT didn't calculate them, so one may still be lower."]}, "run_times": {"this_property": ["Our DFT code, r²SCAN single point with electric field gradients, 2 runs (10 atoms, spin-polarised): 2.1 min (1,152 k-points) and 3.7 min (2,688 k-points) on 16 vCPUs (AMD EPYC)."]}}